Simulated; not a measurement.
{"formula": "SrPd4Au8", "space_group": "I4/mmm", "property": "plasma frequency and Fermi velocity", "method": {"name": "r²SCAN", "program": "The DFT code and BoltzTraP2 26.3.1", "known_error": "In our tests on 28 metals, its plasma frequencies missed the measured ones by 13% in the median and were mostly too high, most of all in the magnets Fe and FeSn, at 1.7 and 2.6 times the measured."}, "notes": ["BoltzTraP2 interpolated the bands from 236 irreducible k-points. The sums over the Fermi surface are at 300 K, without spin–orbit coupling. The plasma frequency is Drude's, unscreened. All electrons are taken to have one mean free path λ, which isn't calculated. Correlations that make electrons heavier are left out."], "values": {"plasma_frequency_eV": 4.64, "rms_fermi_velocity_1e5_m_per_s": 6.81, "resistivity_times_mean_free_path_1e-16_ohm_m2": 16.8, "lowest_plasma_frequency_eV": 4.21, "highest_plasma_frequency_eV": 4.83, "resistivity_times_mean_free_path_along_best_axis_1e-16_ohm_m2": 16.0, "resistivity_times_mean_free_path_along_worst_axis_1e-16_ohm_m2": 18.7}, "structure": {"cell": {"a": 9.265, "c": 5.566}, "sites": [["Sr", "2a", 0, 0, 0], ["Pd", "8f", 0.25, 0.25, 0.25], ["Au", "8i", 0.3417, 0, 0], ["Au", "8j", 0.2781, 0.5, 0]], "relaxed_in": "r²SCAN", "starting_structure": "a calculated one from the Alexandria database"}, "ground_state": {"method": "r²SCAN", "program": "dft", "energy_above_hull_meV_per_atom": 23, "magnetic_order": "none"}, "notes_on_the_results": {"notes": ["The plasma frequency is 4.83 eV in the ab plane and 4.21 along c, with a root mean square of 4.64. On their own k-mesh, these sums have 0.33 states per eV and atom at the Fermi level.", "The resistivity times λ is 16.0 × 10⁻¹⁶ Ω m² in the ab plane and 18.7 along c, with a harmonic mean of 16.8."]}, "run_times": {"this_property": ["r²SCAN single point with band energies (13 atoms, 180 k-points, bands at 42 k-points): 33 s on 4 vCPUs (AMD EPYC).", "r²SCAN single point with band energies, 4 runs (13 atoms, 180 k-points): from 13 s (bands at 94 k-points) to 35 s (bands at 320 k-points) on 16 vCPUs (AMD EPYC), summing to 1.7 min.", "BoltzTraP2, band interpolation and Boltzmann transport, 3 runs (13 atoms, 7 bands): from 5 s (42 irreducible k-points) to 7 s (236 irreducible k-points) on 4 vCPUs (Intel Xeon), summing to 19 s.", "Together these used 31 vCPU-minutes."]}}